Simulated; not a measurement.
{"series": "Capture at the levels of Y_Al–v_N in wurtzite AlN", "what_changes": "the charge", "about": "These values are gathered from the members' own records, and the series may have further members that aren't given here. A pair of members is compared in the methods that have both. The methods disagree on it if two put it in opposite orders, each by more than any stated margin, and it's otherwise too close to tell if one is within that margin. Signs are counted likewise. A percentage is null where the mean size is within the margin. Agreement between methods doesn't show that they're right.", "quantities": [{"quantity": "the level above the valence band, in eV", "methods_and_checks": ["DFT, in supercells of 120 to 224 sites, with the screened hybrid HSE06, r²SCAN with 1/ε∞ of exact exchange (DD-r²SCAN), the middle-range hybrid HISS and plain r²SCAN. Each has its own band edges and its own curves, along the line between the two charges' minima. A small v is a vacancy. HSE06's levels passed their lab check, missing 55 measured ones, mostly in Si, Ge and GaN, by 0.13 eV on average (10% of the gap), while HISS's and r²SCAN's failed it. HSE06's differences within a host missed by 0.14 eV, nearly their own mean size, its only three in oxides were about 0.4 eV too shallow, and no gate oxide or silicon nitride was checked."], "members": [{"member": "(+3/+2)", "HSE06": 0.84, "DD-r²SCAN": 1.24, "HISS": 1.24, "r²SCAN": 0.24}, {"member": "(+2/+1)", "HSE06": 1.24, "DD-r²SCAN": 1.84, "HISS": 1.76, "r²SCAN": 0.76}, {"member": "(+1/0)", "HSE06": 3.75, "DD-r²SCAN": 4.24, "HISS": 4.29, "r²SCAN": 3.15}, {"member": "(0/-1)", "note": "Its own record has further notes.", "HSE06": 4.34, "DD-r²SCAN": 4.83, "HISS": 4.88, "r²SCAN": 3.75}, {"member": "(-1/-2)", "note": "Its own record has further notes.", "HSE06": 5.13, "DD-r²SCAN": 5.77, "HISS": 5.76, "r²SCAN": 4.61}], "agreement": {"margin": 0.03, "all methods": {"on_each_member's_sign": {"agree": 5, "disagree": 0}, "on_each_pair's_order": {"agree": 10, "disagree": 0}}, "DD-r²SCAN against HSE06": {"on_each_member's_sign": {"agree": 5, "disagree": 0}, "on_each_pair's_order": {"agree": 10, "disagree": 0}, "mean_difference": 0.524, "mean_absolute_difference_as_percent_of_the_mean_size": 17.1, "mean_absolute_difference_in_changes_between_members_as_percent_of_their_mean_size": 5.1}, "HISS against HSE06": {"on_each_member's_sign": {"agree": 5, "disagree": 0}, "on_each_pair's_order": {"agree": 10, "disagree": 0}, "mean_difference": 0.526, "mean_absolute_difference_as_percent_of_the_mean_size": 17.2, "mean_absolute_difference_in_changes_between_members_as_percent_of_their_mean_size": 4.1}, "r²SCAN against HSE06": {"on_each_member's_sign": {"agree": 5, "disagree": 0}, "on_each_pair's_order": {"agree": 10, "disagree": 0}, "mean_difference": -0.558, "mean_absolute_difference_as_percent_of_the_mean_size": 18.2, "mean_absolute_difference_in_changes_between_members_as_percent_of_their_mean_size": 2.7}}}, {"quantity": "the mean of the two charges' relaxation energies, in eV", "methods_and_checks": ["DFT, in supercells of 120 to 224 sites, with the screened hybrid HSE06, r²SCAN with 1/ε∞ of exact exchange (DD-r²SCAN), the middle-range hybrid HISS and plain r²SCAN. Each has its own band edges and its own curves, along the line between the two charges' minima. A small v is a vacancy. These missed their lab check: 20 in HSE06, mostly in GaN, were too large by 0.17 eV on average (53% of their mean), as an offset and not a factor, though changes within a host were good to 28%."], "members": [{"member": "(+3/+2)", "HSE06": 1.03, "DD-r²SCAN": 1.07, "HISS": 1.12, "r²SCAN": 0.96}, {"member": "(+2/+1)", "HSE06": 1.17, "DD-r²SCAN": 1.22, "HISS": 1.26, "r²SCAN": 1.13}, {"member": "(+1/0)", "DD-r²SCAN": 0.81, "HISS": 0.83, "r²SCAN": 0.76}, {"member": "(0/-1)", "note": "Its own record has further notes.", "HSE06": 0.75, "DD-r²SCAN": 0.78, "HISS": 0.8, "r²SCAN": 0.73}, {"member": "(-1/-2)", "note": "Its own record has further notes.", "HSE06": 0.69, "DD-r²SCAN": 0.72, "HISS": 0.74, "r²SCAN": 0.68}]}, {"quantity": "the classical barrier to capturing an electron, in eV, where the level is in the gap and the curves give one under 2.5", "methods_and_checks": ["DFT, in supercells of 120 to 224 sites, with the screened hybrid HSE06, r²SCAN with 1/ε∞ of exact exchange (DD-r²SCAN), the middle-range hybrid HISS and plain r²SCAN. Each has its own band edges and its own curves, along the line between the two charges' minima. A small v is a vacancy. These missed their lab check: half of 16 in HSE06 were 0.12 to 2.3 eV where the measured activation energy is under 0.09, so a high one doesn't show that the real capture is slow."], "members": [{"member": "(+3/+2)", "note": "HSE06's is over 2.5."}, {"member": "(+2/+1)", "note": "HSE06's is over 2.5."}, {"member": "(+1/0)", "note": "HSE06's, DD-r²SCAN's, HISS's and r²SCAN's rest on an extended curve."}, {"member": "(0/-1)", "note": "Its own record has further notes.", "HSE06": 0.09, "DD-r²SCAN": 0.36, "HISS": 0.29, "r²SCAN": 0.06}, {"member": "(-1/-2)", "note": "Its own record has further notes. DD-r²SCAN's and HISS's rest on an extended curve.", "HSE06": 0.02, "DD-r²SCAN": 0.01, "HISS": 0.01, "r²SCAN": 0.05}]}, {"quantity": "the classical barrier to capturing a hole, in eV, where the level is in the gap and the curves give one under 2.5", "methods_and_checks": ["DFT, in supercells of 120 to 224 sites, with the screened hybrid HSE06, r²SCAN with 1/ε∞ of exact exchange (DD-r²SCAN), the middle-range hybrid HISS and plain r²SCAN. Each has its own band edges and its own curves, along the line between the two charges' minima. A small v is a vacancy. These missed their lab check: half of 16 in HSE06 were 0.12 to 2.3 eV where the measured activation energy is under 0.09, so a high one doesn't show that the real capture is slow."], "members": [{"member": "(+3/+2)", "HSE06": 0.01, "DD-r²SCAN": 0.01, "HISS": 0.01, "r²SCAN": 0.13}, {"member": "(+2/+1)", "HSE06": 0.0, "DD-r²SCAN": 0.12, "HISS": 0.07, "r²SCAN": 0.03}, {"member": "(+1/0)", "note": "HSE06's is over 2.5.", "r²SCAN": 2.22}, {"member": "(0/-1)", "note": "Its own record has further notes. HSE06's is over 2.5."}, {"member": "(-1/-2)", "note": "Its own record has further notes. HSE06's is over 2.5."}], "agreement": {"margin": 0.03, "all methods": {"on_each_member's_sign": {"agree": 0, "disagree": 0, "too_close_to_tell": 2}, "on_each_pair's_order": {"agree": 0}}, "HSE06 against r²SCAN": {"on_each_member's_sign": {"agree": 0, "disagree": 0, "too_close_to_tell": 2}, "on_each_pair's_order": {"agree": 0, "disagree": 0}, "mean_difference": -0.075, "mean_absolute_difference_as_percent_of_the_mean_size": 93.8, "mean_absolute_difference_in_changes_between_members_as_percent_of_their_mean_size": 90.0}, "DD-r²SCAN against r²SCAN": {"on_each_member's_sign": {"agree": 0, "disagree": 0, "too_close_to_tell": 2}, "on_each_pair's_order": {"agree": 0}, "mean_difference": -0.015, "mean_absolute_difference_as_percent_of_the_mean_size": 131.3, "mean_absolute_difference_in_changes_between_members_as_percent_of_their_mean_size": 210.0}, "HISS against r²SCAN": {"on_each_member's_sign": {"agree": 0, "disagree": 0, "too_close_to_tell": 2}, "on_each_pair's_order": {"agree": 0}, "mean_difference": -0.04, "mean_absolute_difference_as_percent_of_the_mean_size": 100.0, "mean_absolute_difference_in_changes_between_members_as_percent_of_their_mean_size": 160.0}}}]}